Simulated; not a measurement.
{"formula": "K2NaGaP2", "space_group": "Ibam", "property": "large polarons", "method": {"name": "r²SCAN+rVV10, by Fröhlich's model and Feynman's solution of it, from the band masses, the Born charges and the vibrations at Γ, with the response to a field in r²SCAN", "program": "dft", "known_error": "In our tests on six simple semiconductors and halides, the electrons' coupling lay within 20% of the value that follows from measurements in five (listed by Devreese, arXiv:cond-mat/0004497) and was half of it in CuCl (whose measured phonon we took from memory), and holes, edges of d or f bands and compounds of Pb, Bi or Po weren't tested."}, "notes": ["Masses are in electron masses, at the polar phonons' energy from each band edge, and α is the Fröhlich coupling. The model leaves out short-range forces, which can trap a carrier whatever its α.", "Here k is in the reciprocal vectors of the cell that is given.", "The remaining notes are on the crystal's structure and ground state.", "The gap in r²SCAN+rVV10 is typically 20 to 30% too narrow, by our tests."], "caution": "Some of these results are doubtful; see the notes after them.", "values": {"electron_frohlich_coupling": 1.44, "electron_polaron_binding_meV": 45, "electron_polaron_mass_m_e": 0.88, "hole_frohlich_coupling": null, "hole_polaron_binding_meV": null, "hole_polaron_mass_m_e": null, "mean_longitudinal_polar_phonon_meV": 31}, "structure": {"cell": {"a": 6.54, "b": 14.387, "c": 6.35}, "sites": [["K", "8j", 0.2407, 0.1741, 0], ["Na", "4a", 0, 0, 0.25], ["Ga", "4b", 0.5, 0, 0.25], ["P", "8j", 0.2, 0.4075, 0]], "relaxed_in": "r²SCAN+rVV10", "starting_structure": "a measured one from the Crystallography Open Database"}, "ground_state": {"method": "r²SCAN+rVV10", "program": "dft", "energy_above_hull_meV_per_atom": 0, "magnetic_order": "none"}, "notes_on_the_results": {"notes": ["ε∞ is 5.75 and ε₀ is 10.8, and 1/ε∞ − 1/ε₀, as a mean over directions, is 0.0807. The longitudinal polar modes that screen most lie between 14 and 40 meV.", "Electrons, at a point near k = (0, 1, 0.32): the conductivity mass is 0.67, and α uses ⟨√m⟩² = 0.69. Summed over the polar modes, α is 1.44, and with a mean phonon of 31 meV the length √(ħ/2mω) is 13.5 Å. The polaron is bound by 44.8 meV, and its mass is 0.88. Another valley at Γ, 0.13 eV further from the gap, is left out.", "Holes, at Γ: the conductivity mass is 0.88, and α uses ⟨√m⟩² = 1.5. Summed over the polar modes, α is 2.15, and with a mean phonon of 30 meV the length √(ħ/2mω) is 9.2 Å. The polaron is bound by 67.1 meV, and its mass is 2.4. With the band's anisotropy, the coupling is taken to add to the polaron's mass as α = 4.16 would in a round band. By direction and band, the masses run from about 0.25 to 9.1 or more, so one mass stands for them only roughly. None of these numbers for the holes counts as a value, since in r²SCAN+rVV10 another valley at a point near k = (0.33, 0, 0), or a flat stretch of the band, lies within 0.05 eV of their edge, and the model leaves that out."]}, "run_times": {"this_property": ["r²SCAN+rVV10 finite-difference Γ-point phonons with their ground state (12 atoms, 48 k-points): 52 s on 16 vCPUs (AMD EPYC).", "r²SCAN DFPT permittivity and Born charges with their ground state (12 atoms, 48 k-points, further k-points of its own for the field's response): 33 s on 16 vCPUs (AMD EPYC).", "r²SCAN+rVV10 single point with band energies, 2 runs (12 atoms, 32 k-points): 8 s (bands at 56 k-points) and 10 s (bands at 106 k-points) on 16 vCPUs (AMD EPYC).", "r²SCAN+rVV10 single point with band energies, 6 runs (12 atoms, 32 k-points): from 8 s (bands at 1 k-point) to 12 s (bands at 19 k-points) on 4 vCPUs (AMD EPYC), summing to 55 s.", "Together these used 31 vCPU-minutes."]}}